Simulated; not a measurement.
{"formula": "BaV2O6", "space_group": "C2/m", "property": "surface energy and band edges", "of": {"face": "(2 0 -1)", "termination": "O, with V at 1.56 Å beneath it as cut"}, "method": {"name": "r²SCAN on a slab, with HSE06 for the band edges that are marked so", "program": "dft", "known_error": "In our tests on ten faces, ionisation energies were on average 0.4 eV off in HSE06 and 0.8 in r²SCAN, and up to 1.1 and 1.7 too low (MgO), and seven faces' affinities 0.3 and 0.4 eV off on average, and up to 0.9 and 1.2; the surface energy is untested."}, "notes": ["The band edges are the crystal's own, and leave out the face's states in the gap.", "The cut isn't flat, but goes round some atoms.", "The cut breaks 6.4 Ba–O (2.65 Å) bonds per nm², for the two new faces together.", "The slab is bare and stoichiometric. A learned potential (PET-OMat) chose its cut and starting positions, from which r²SCAN relaxed it, with its middle held. A reconstruction may have been missed.", "The remaining notes are on the crystal's structure and ground state.", "In our tests on thirteen oxides of pentavalent V, the gap in r²SCAN was from 13% narrower than the measured one to 30% wider, and more often wider."], "values": {"surface_energy_J_per_m2": 0.34, "ionisation_energy_eV": 8.62, "electron_affinity_eV": 5.36, "ionisation_energy_hse06_eV": 9.36, "electron_affinity_hse06_eV": 4.83, "gap_at_face_eV": 2.81, "filled_surface_states_above_valence_top_eV": 0.44, "tensile_surface_stress_averaged_over_directions_N_per_m": -0.1, "outer_atoms_move_out_from_slab_middle_A": {"O": -0.03}}, "structure": {"cell": {"a": 11.027, "b": 3.754, "c": 7.477, "beta": 102.52}, "sites": [["Ba", "2a", 0, 0, 0], ["V", "4i", 0.2341, 0, 0.6564], ["O", "4i", 0.0984, 0, 0.7062], ["O", "4i", 0.2485, 0, 0.4015], ["O", "4i", 0.3436, 0, 0.8507]], "relaxed_in": "r²SCAN", "starting_structure": "a guess, made by putting other elements into another crystal's structure, and relaxing or resizing it with learned potentials", "slab": {"atoms": 45, "thickness_A": 24.3, "surface_cell": {"a": 3.75, "b": 8.48, "gamma": 77.2}}}, "ground_state": {"method": "r²SCAN", "program": "dft", "energy_above_hull_meV_per_atom": 72, "magnetic_order": "none"}, "notes_on_the_results": {"notes": ["The remaining notes are on the crystal's structure and ground state.", "The crystal lies 72 meV per atom above another structure of this formula, one from the Materials Project in space group C222."]}, "run_times": {"this_property": ["The learned potential PET-OMat, first guess at the structure, which DFT may not use (9 atoms): 11 s on 4 vCPUs (AMD EPYC).", "The learned potential PET-OMat, screening and relaxations of candidate slabs, 4 runs (at most 128 atoms): from 86 s (1 face) to 8.8 min (14 faces) on 16 vCPUs, summing to 14 min.", "r²SCAN relaxation in a fixed cell, 6 runs (cell with vacuum): from 17 s (27 atoms, 10 k-points, 10 steps) to 45 s (81 atoms, 6 k-points, 9 steps) on 16 vCPUs (AMD EPYC), summing to 2.9 min.", "r²SCAN single point, 6 runs (cell with vacuum): from 16 s (54 atoms, 4 k-points) to 21 s (81 atoms, 6 k-points) on 16 vCPUs (AMD EPYC), summing to 1.8 min.", "r²SCAN single point, 5 runs: from 10 s (9 atoms, 84 k-points) to 33 s (27 atoms, 18 k-points, cell with vacuum) on 4 vCPUs (AMD EPYC), summing to 85 s.", "r²SCAN single point with band energies, 3 runs (cell with vacuum): from 40 s (45 atoms, 18 k-points, bands at 32 k-points) to 48 s (81 atoms, 6 k-points, bands at 17 k-points) on 16 vCPUs (AMD EPYC), summing to 2.3 min.", "r²SCAN single point with band energies, 2 runs (9 atoms, bands at 1 k-point): 6 s (36 k-points) and 8 s (48 k-points) on 4 vCPUs (AMD EPYC).", "HSE06 single point with band energies (9 atoms, 36 k-points, bands at 4 k-points): 12 s on 16 vCPUs (AMD EPYC).", "HSE06 single point, 2 runs (cell with vacuum): 31 s (27 atoms, 8 k-points) and 79 s (54 atoms, 4 k-points) on 16 vCPUs (AMD EPYC).", "Together these used 6.3 vCPU-hours.", "These runs were for 3 cuts of its faces together."]}}